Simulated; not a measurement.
{"formula": "Ti3Ta", "space_group": "Pmm2", "property": "a calculation that gave no result", "of": {"calculation": "magnetocrystalline anisotropy", "settings": {"functional": "r2SCAN", "self-consistent": false}}, "method": {"name": "magnetocrystalline anisotropy, for the crystal as relaxed in r²SCAN", "program": "dft"}, "caution": "The crystal's structure or ground state is in some doubt; see the notes after the results.", "structure": {"cell": {"a": 2.793, "b": 4.736, "c": 5.314}, "sites": [["Ti", "1a", 0, 0, 0], ["Ti", "1b", 0, 0.5, 0.2749], ["Ti", "1c", 0.5, 0, 0.5073], ["Ta", "1d", 0.5, 0.5, 0.7774]], "relaxed_in": "r²SCAN", "starting_structure": "a calculated one from the Alexandria database"}, "ground_state": {"method": "r²SCAN", "program": "dft", "energy_above_hull_meV_per_atom": 80, "magnetic_order": "ferrimagnetic", "kind_of_order_is_decided_in_this_method": false}, "notes_on_the_results": {"notes": ["The anisotropy is not settled, since the spins' response to spin–orbit coupling could not be solved.", "The remaining notes are on the crystal's structure and ground state.", "The magnetic order is undecided, since the lowest states are too close to rank with confidence. DFT often gives a metal weak moments that the real one lacks, so this one's may not be real."]}, "run_times": {"this_calculation": ["r²SCAN single point with force-theorem magnetic anisotropy, stopped by an error (4 atoms, 512 k-points, spin-polarised): 31 s on 16 vCPUs (Intel Xeon)."]}}